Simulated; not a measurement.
{"formula": "BaYAuSe3", "space_group": "Cmcm", "property": "Mössbauer parameters", "of": {"nucleus": "197Au"}, "method": {"name": "r²SCAN+rVV10", "program": "dft", "known_error": "Those of linear gold(I) were 11 to 38% too small, and those of square-planar gold(III) up to 1.9 mm/s off, most of all where the measured one is near zero."}, "notes": ["Spin–orbit coupling is left out, which can move the gradients at and beside Au. In our tests it moved some heavy elements' by next to nothing, and Bi's in Bi₂Se₃ by over half.", "Where the asymmetry is near 1, the signs and Vzz's axis say little.", "The remaining notes are on the crystal's structure and ground state.", "The gap in r²SCAN+rVV10 is typically 20 to 30% too narrow, by our tests."], "values": {"sites": {"Au": {"isomer_shift_mm_per_s": null, "quadrupole_splitting_mm_per_s": -1.0, "Vzz_1e21_V_per_m2": -8.34, "asymmetry": 0.92, "Vzz_axis": "along c"}}}, "structure": {"cell": {"a": 4.213, "b": 14.101, "c": 10.664}, "sites": [["Ba", "4c", 0, 0.2481, 0.25], ["Y", "4a", 0, 0, 0], ["Au", "4c", 0, 0.5368, 0.25], ["Se", "4c", 0, 0.9213, 0.25], ["Se", "8f", 0, 0.3615, 0.5485]], "relaxed_in": "r²SCAN+rVV10", "starting_structure": "a calculated one from the Alexandria database"}, "ground_state": {"method": "r²SCAN+rVV10", "program": "dft", "energy_above_hull_meV_per_atom": 16, "magnetic_order": "none"}, "notes_on_the_results": {"notes": ["The parameters are for atoms at rest. Velocities are for the γ ray of 77.3 keV. The splitting has the sign of eQVzz, for the ground level's tabulated quadrupole moment Q of +547 mb (Stone, IAEA, INDC(NDS)-0833, 2021).", "At Au the isomer shift comes out as −1.06 mm/s.", "By Löwdin's projections in the DFT code, Au's d orbitals hold 9.73 electrons, and dxy + dx²−y² − (dxz + dyz)/2 − dz² is +0.02, with z along the axis of Vzz. These counts move charge from anions to cations, so they compare only between sites with like neighbours, and to about 0.03 electron. A positive imbalance makes Vzz more positive, but uneven p orbitals, which aren't counted, often outweigh it.", "The isomer shift is against a source in Pt, from the density at the nucleus by a straight line that is fitted to the measured shifts of 12 sites. It misses those by nearly a fifth of their range, so the shift isn't given as a value."]}, "run_times": {"this_property": ["r²SCAN+rVV10 single point with electric field gradients (12 atoms, 144 k-points): 13 s on 4 vCPUs (Intel Xeon).", "r²SCAN+rVV10 single point (12 atoms, 144 k-points): 40 s on 4 vCPUs (AMD EPYC).", "Together these used 3.5 vCPU-minutes."]}}